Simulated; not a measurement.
{"material": "amorphous C₅₁Si₄₉ at 2.547 g/cm³", "family": "covalent amorphous films", "design": {"base": "Si", "second": "C", "second_percent": 51, "third": null, "third_percent": 0, "fourth": null, "fourth_percent": 0, "packing": 98}, "nominal_atomic_percent": {"C": 51.0, "Si": 49.0}, "method": "One cell of this glass, which learned potentials quenched from the melt and DFT then relaxed. One cell's values scatter about the glass's. Springs hindered gas molecules from forming while it was hot, and where there is Si they also hinder any O from bonding to C or H. The density is an input. So fast a quench leaves far more dangling bonds than a real film has, and the composition may really crystallise or unmix. VASP then calculated the cells in r²SCAN+rVV10 at one k-point, without spin. A cell counts as relaxed if no force is over 0.15 eV/Å. A learned potential proposes how the ions follow a strain or a field, and directions in which it slides are pinned. That can leave one cell's modulus a fifth too high. The moduli are Voigt's averages, an upper bound. Neighbours are counted within 0.4 Å of the sum of their covalent radii but not across four-membered rings, and their means are over the atoms other than hydrogen. The mean bond length averages each kind of bond's median, and leaves out bonds to hydrogen. The formation energy is from the elements' crystals and molecules, whose runs had their own cutoff and k-meshes, with no correction. The electrons' responses are plain r²SCAN's. The spectrum is of independent electrons on a finer mesh, with the empty bands raised by HSE06's shift. The index is at 633 nm, from ε∞ in a finite field, with that spectrum's dispersion. A defect's absorption can pull a cell's index below √ε∞.", "check_against_measurements": {"summary": "Against measurements on deposited films, at their measured densities, this method's mean error, and its root-mean-square error in a change, were: Young's modulus 15% high and 31% (9 cases, and 4 with no value); index 31% high and 76% (10 cases, and 7 with no value); dielectric constant κ 4% low and 23% (13 cases, and 1 with no value). Over amorphous materials of all sorts, they were 1% high and 2% for 50 bond lengths, and 1% high and 13% for 53 coordination numbers. The index did no better than predicting no change. No formation energy or thermal conductivity was compared.", "properties": {"Young's modulus": {"bar": "missed, with an error in a change of 31%, against a bar of 22% and 143% for predicting no change", "least_change_taken_as_resolved": "37%"}, "dielectric constant κ": {"bar": "missed, with an error in a change of 23%, against a bar of 15% and 40% for predicting no change", "least_change_taken_as_resolved": "27%"}, "mean bond length": {"bar": "missed, with an error in a change of 2.7% among films, against a bar of 2% and 22% for predicting no change", "least_change_taken_as_resolved": "4%"}, "mean coordination number": {"bar": "missed, with an error in a change of 13% (15% among films), against a bar of 10% and 69% for predicting no change", "least_change_taken_as_resolved": "17%"}}, "failed": {"refractive index": "an error in a change of 76%, against a bar of 3.5% and 18% for predicting no change"}}, "atoms_in_the_cell": {"C": 51, "Si": 49}, "density_g_per_cm3": 2.547, "youngs_modulus_gpa": 235.128, "mean_coordination": 3.88, "mean_bond_length_angstrom": 1.942, "formation_energy_ev_per_atom": 0.283, "pressure_gpa": -13.965, "bulk_modulus_gpa": 104.216, "shear_modulus_gpa": 104.597, "hse06_gap_between_levels_at_gamma_ev": 0.64, "failures": ["It gave no response to a field. Its gap in r²SCAN is under 0.25 eV, which is too narrow for a finite field."], "structure_from_the_learned_potential": {"cubic_cell_side_angstrom": 10.904, "positions_angstrom": {"C": [[8.778, 7.38, 5.861], [2.616, 9.239, 7.052], [8.436, 3.38, 1.908], [0.156, 2.386, 10.732], [5.432, 2.387, 1.645], [2.401, 5.926, 4.15], [9.541, 6.079, 3.301], [2.935, 0.229, 1.522], [5.543, 8.27, 5.874], [10.007, 7.832, 8.846], [8.896, 9.051, 0.637], [10.181, 9.369, 3.615], [5.175, 2.16, 9.135], [0.836, 4.334, 2.065], [9.32, 1.375, 5.307], [3.094, 3.088, 0.294], [0.509, 10.158, 0.428], [0.985, 7.432, 1.694], [9.328, 0.327, 8.797], [4.162, 8.219, 3.128], [5.688, 9.941, 1.11], [2.42, 8.715, 5.658], [1.444, 5.854, 10.176], [10.838, 1.431, 2.907], [3.316, 2.823, 3.631], [0.531, 3.8, 5.226], [7.649, 0.238, 2.987], [7.833, 2.747, 7.188], [7.441, 7.977, 2.671], [3.181, 8.705, 10.369], [10.303, 4.933, 8.153], [6.221, 7.284, 10.778], [10.022, 6.686, 5.981], [1.656, 6.104, 7.165], [4.214, 6.524, 8.633], [3.779, 1.262, 6.834], [2.326, 3.66, 8.339], [2.504, 0.609, 9.223], [6.031, 4.636, 10.646], [5.163, 9.626, 8.714], [6.035, 7.159, 5.278], [9.214, 5.852, 0.363], [6.477, 2.369, 4.231], [4.555, 10.796, 4.198], [6.043, 5.342, 2.757], [8.292, 3.159, 9.719], [1.479, 0.61, 5.396], [3.426, 6.052, 1.209], [7.405, 5.898, 7.935], [8.186, 4.6, 5.001], [7.032, 10.791, 6.33]], "Si": [[10.566, 2.854, 1.623], [8.555, 4.285, 8.143], [0.939, 4.337, 7.127], [5.911, 6.062, 9.279], [3.357, 1.229, 4.939], [10.677, 5.931, 1.874], [3.567, 1.987, 1.817], [2.645, 5.588, 8.68], [9.678, 1.877, 9.721], [10.667, 8.919, 1.661], [7.975, 7.415, 0.746], [5.322, 5.856, 0.981], [6.407, 9.323, 7.272], [10.013, 5.165, 4.891], [1.125, 9.847, 4.412], [9.893, 9.71, 10.004], [8.288, 7.734, 7.753], [2.788, 6.972, 2.716], [4.386, 0.467, 8.573], [1.872, 2.361, 9.929], [3.668, 8.377, 8.5], [3.826, 2.749, 7.85], [7.362, 9.711, 1.814], [6.957, 2.38, 8.69], [4.136, 9.046, 4.8], [5.2, 8.927, 10.601], [5.002, 3.085, 10.836], [1.135, 0.143, 2.126], [7.375, 6.028, 6.015], [2.288, 10.34, 10.727], [0.151, 1.917, 4.851], [10.893, 6.803, 7.525], [8.003, 4.887, 3.119], [7.123, 1.988, 2.453], [8.522, 0.776, 7.02], [5.209, 3.484, 3.287], [2.187, 4.688, 0.722], [2.215, 6.846, 5.611], [2.211, 0.146, 7.234], [10.43, 6.029, 9.798], [2.256, 7.248, 0.235], [9.381, 0.274, 3.688], [6.364, 0.454, 4.62], [7.865, 2.825, 5.359], [5.851, 7.148, 3.389], [4.348, 10.064, 2.344], [8.945, 7.835, 3.88], [1.834, 4.213, 3.809], [7.994, 4.26, 0.269]]}}, "structure_relaxed_by_dft": {"cubic_cell_side_angstrom": 10.904, "positions_angstrom": {"C": [[8.799, 7.396, 5.88], [2.634, 9.24, 7.032], [8.441, 3.382, 1.91], [0.139, 2.39, 10.717], [5.434, 2.384, 1.639], [2.436, 5.916, 4.155], [9.546, 6.083, 3.298], [2.935, 0.218, 1.516], [5.57, 8.289, 5.893], [10.022, 7.848, 8.858], [8.897, 9.051, 0.644], [10.18, 9.353, 3.63], [5.163, 2.153, 9.137], [0.839, 4.33, 2.073], [9.31, 1.378, 5.318], [3.096, 3.087, 0.289], [0.5, 10.142, 0.428], [1.005, 7.429, 1.713], [9.337, 0.331, 8.784], [4.169, 8.227, 3.129], [5.681, 9.914, 1.127], [2.414, 8.708, 5.664], [1.43, 5.846, 10.178], [10.825, 1.432, 2.913], [3.306, 2.821, 3.627], [0.523, 3.8, 5.226], [7.647, 0.241, 2.982], [7.808, 2.78, 7.178], [7.446, 7.962, 2.68], [3.174, 8.688, 10.367], [10.302, 4.981, 8.106], [6.223, 7.282, 10.792], [9.999, 6.659, 6.008], [1.675, 6.11, 7.163], [4.219, 6.5, 8.628], [3.772, 1.245, 6.827], [2.306, 3.653, 8.342], [2.489, 0.6, 9.211], [6.045, 4.634, 10.632], [5.156, 9.624, 8.719], [6.019, 7.146, 5.284], [9.218, 5.856, 0.37], [6.462, 2.369, 4.227], [4.547, 10.809, 4.186], [6.036, 5.327, 2.76], [8.293, 3.182, 9.702], [1.462, 0.615, 5.399], [3.431, 6.045, 1.212], [7.423, 5.915, 7.938], [8.189, 4.591, 5.002], [7.029, 10.794, 6.315]], "Si": [[10.554, 2.862, 1.623], [8.557, 4.317, 8.133], [0.946, 4.339, 7.11], [5.932, 6.063, 9.282], [3.363, 1.232, 4.918], [10.689, 5.921, 1.868], [3.568, 1.986, 1.812], [2.63, 5.569, 8.691], [9.656, 1.877, 9.702], [10.668, 8.899, 1.661], [7.981, 7.405, 0.763], [5.323, 5.846, 0.981], [6.415, 9.339, 7.276], [10.01, 5.141, 4.876], [1.114, 9.875, 4.368], [9.901, 9.726, 10.005], [8.287, 7.756, 7.798], [2.784, 6.966, 2.711], [4.386, 0.454, 8.561], [1.868, 2.343, 9.929], [3.68, 8.358, 8.513], [3.8, 2.74, 7.849], [7.394, 9.694, 1.826], [6.913, 2.484, 8.676], [4.193, 9.061, 4.814], [5.18, 8.902, 10.596], [5.006, 3.088, 10.839], [1.134, 0.15, 2.133], [7.375, 6.033, 6.01], [2.284, 10.328, 10.728], [0.137, 1.924, 4.852], [0.015, 6.812, 7.537], [7.994, 4.878, 3.117], [7.128, 1.998, 2.454], [8.519, 0.773, 7.014], [5.2, 3.474, 3.281], [2.182, 4.682, 0.728], [2.296, 6.818, 5.626], [2.195, 0.201, 7.212], [10.419, 6.074, 9.805], [2.253, 7.226, 0.236], [9.372, 0.275, 3.699], [6.37, 0.452, 4.604], [7.862, 2.813, 5.351], [5.854, 7.13, 3.412], [4.327, 10.076, 2.368], [8.954, 7.828, 3.879], [1.834, 4.204, 3.801], [8.001, 4.267, 0.271]]}}, "run_times": ["melt and quenches on learned NEPs in LAMMPS, and an anneal on PET-MAD-S 1.6, 6 runs (100 atoms): 5,727 to 6,623 s each on 4 vCPUs (AMD EPYC).", "r²SCAN+rVV10 relaxation in VASP, 5 runs (100 atoms): 322 to 830 s each on 16 vCPUs (AMD EPYC, Intel Xeon).", "a step, with no result, 4 runs: 62 to 97 s each on 16 vCPUs (AMD EPYC).", "r²SCAN+rVV10 elastic constants in VASP, 5 runs (100 atoms): 620 to 1,004 s each on 16 vCPUs (AMD EPYC).", "HSE06 levels in VASP, 4 runs (100 atoms): 109 to 595 s each on 16 vCPUs (AMD EPYC, Intel Xeon).", "r²SCAN optical spectrum in VASP, 4 runs (100 atoms): 508 to 1,098 s each on 16 vCPUs (AMD EPYC)."]}